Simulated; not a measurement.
{"material": "amorphous SiO₂/largely crystalline HfO₂ with an oxide layer of 50% Dy and 50% Y", "family": "dipole layers between amorphous silica and largely crystalline hafnia", "design": {"dopant": "Dy", "codopant": "Y", "share": 50}, "added_cations_1e14_per_cm2": {"Dy": 3.63, "Y": 3.63}, "method": "Learned potentials made this structure. NEP89 quenched the two films, and PET-MAD relaxed them, and then, with every mass set to 25 u, melted the middle of the stack at 5000 K, held it at 3200 K for 4.5 ps, cooled it to 1400 K in 9 ps and then to 100 K, and relaxed it. r²SCAN in our DFT code at 500 eV (PAW, Γ point, dipole correction) then relaxed it for up to 12 steps, towards 0.12 eV/Å. Atoms tagged 0 stayed where the potentials put them, and those tagged 2 moved as one body. The undoped stacks' and crystalline oxides' values were calculated beforehand in our DFT code, with the same PAW files. A threshold shift is the vacuum step of a blank, which is the same stack with a layer of HfO₂, less this stack's. The learned potential is poor for open 4f shells, so it melted Y in place of Dy, and only the DFT relaxation tells the two apart. There Dy is trivalent, with its 4f electrons held in the core, so their levels are left out of the gap.", "check_against_measurements": "This method missed its check: for six elements, differences between mean shifts were 0.32 V off, where 0.25 was allowed and predicting no change gives 0.44. That supports a large change's direction, and not its size. The other quantities are unchecked. Measured with Dy alone, in other stacks: about −0.25 V from a 1 nm cap, of which an unknown share reached the interface (Van Elshocht et al., Journal of Vacuum Science and Technology B 27, 209, 2009). Measured with Y alone, in other stacks: −0.14 V for 0.1 nm of its oxide, and −0.22 V for 0.7 nm (Zheng et al., IEEE Transactions on Electron Devices, 2022).", "limits": "There is no silicon channel, gate metal or fixed charge, and the layer was put at the interface by hand. The potentials have no explicit long-range electrostatics. PET-MAD's energies favour large dipoles more than r²SCAN's do, so it probably exaggerates differences between layers. The slab's free faces can set its gap. The melt's height is fixed by an assumed volume for each oxide, which the added thickness mostly repeats.", "note": "This is one small glass. Its step scatters from glass to glass by 0.6 to 1.2 V, depending on the layer, so only the mean of many is a prediction. A state's shares are as our DFT code divides it among the atoms, and another division would give other shares.", "caution": "Some of these results are doubtful; see the notes after them.", "zero_of_the_shifts": "The blank only adds HfO₂ to HfO₂, which should shift nothing, yet its vacuum step lies 0.26 ± 0.05 V from that of the stack with no layer, for an unknown cause. So the zero of these shifts is unsure by about that much, and those from the blank were mostly more negative than the measured ones.", "threshold_shift_of_all_cells_V": {"mean": -0.301, "standard_error": 0.07, "cells": 128, "mean_from_the_stack_with_no_layer": -0.036}, "r2SCAN": {"vacuum_step_hafnia_less_silica_eV": -2.328, "slab_gap_eV": 3.214, "highest_filled_state_shares": {"O": 0.96, "Si": 0.03, "Hf": 0.0, "Dy": 0.01, "Y": 0.0}, "lowest_empty_state_shares": {"O": 0.4, "Si": 0.0, "Hf": 0.6, "Dy": 0.0, "Y": 0.0}, "threshold_shift_V": 1.226, "largest_force_left_eV_per_angstrom": 0.096, "dopants": {"Dy": {"effective_coordination_number": 5.39, "oxygen_bond_angstrom": 2.261, "share_of_its_oxygens_on_Si": 0.61, "share_of_its_oxygens_on_Hf": 0.52}, "Y": {"effective_coordination_number": 4.8, "oxygen_bond_angstrom": 2.216, "share_of_its_oxygens_on_Si": 0.39, "share_of_its_oxygens_on_Hf": 0.61}}, "Si_O_Si_bridges": 41, "oxygens_on_one_Si": 14, "O_O_bonds": 0}, "structure_from_the_learned_potentials": {"cell_angstrom": [10.5, 10.5, 29.0], "elements": "O Si O Si O O Si Si O Si O Si O O O O Si O O O O Si Si O O O Si O O O O O Si O O O O Si O O O O Si O O Si Si Si O O O Si O O Si O O O O O O Si Si O O O O O Si Si Si Si O O O O O Hf O Hf O Hf O O O O Hf O O O Hf O O O Hf Hf O O O O O Hf O O O Hf O O O O O Hf Hf Hf Hf Hf Hf O O Hf O O O O Hf Hf O Hf O O Hf O Hf O O O O Hf Hf Hf O O O O O Dy O Dy O Dy O Y O O O Y Dy O Y O O O O Y", "tags": "11000111100000111010100001100110101010001001010000001100100111111111110012121112111122121221121111122122122212211212212221221212222211112212121111111111111111111111", "positions_angstrom": [[1.945, 10.282, 16.341], [6.453, 1.193, 10.403], [5.775, 4.204, 5.434], [0.482, 7.724, 6.078], [7.397, 4.171, 7.444], [2.907, 3.688, 9.803], [3.627, 0.986, 11.463], [1.488, 8.383, 11.918], [4.757, 4.987, 13.106], [7.151, 4.893, 5.998], [1.87, 5.605, 8.313], [2.647, 4.184, 8.324], [4.549, 8.046, 6.336], [10.038, 4.964, 7.309], [7.072, 2.528, 9.552], [9.491, 4.997, 12.245], [5.864, 7.095, 9.77], [0.224, 9.252, 5.533], [7.373, 7.77, 9.751], [6.677, 8.81, 7.448], [4.93, 1.585, 10.672], [1.114, 0.074, 5.986], [10.056, 5.0, 5.678], [2.691, 8.866, 8.239], [0.391, 0.531, 7.354], [9.809, 1.285, 12.322], [1.809, 3.428, 10.98], [0.072, 7.45, 7.653], [1.223, 1.496, 5.205], [10.304, 5.934, 9.87], [0.839, 9.786, 11.413], [8.544, 4.627, 5.174], [3.281, 8.886, 9.766], [0.797, 4.043, 5.198], [1.648, 4.909, 11.737], [3.434, 2.932, 5.489], [6.778, 10.37, 9.515], [5.918, 7.465, 6.967], [4.088, 4.281, 7.588], [10.306, 6.548, 5.196], [7.045, 3.991, 12.358], [8.363, 1.619, 7.539], [0.286, 5.98, 8.334], [0.324, 3.207, 10.444], [2.669, 10.062, 6.039], [6.172, 5.341, 12.388], [9.507, 0.617, 8.162], [7.537, 9.067, 8.794], [5.611, 6.534, 8.259], [2.092, 7.518, 6.026], [8.942, 9.605, 8.266], [4.738, 3.371, 6.392], [7.291, 1.286, 11.75], [9.73, 0.876, 9.783], [7.131, 2.637, 7.929], [1.788, 3.089, 7.451], [0.296, 7.242, 12.06], [5.706, 2.26, 7.162], [6.842, 6.506, 6.03], [3.516, 5.813, 15.184], [2.415, 7.878, 10.698], [9.943, 0.073, 11.234], [3.411, 6.856, 16.388], [5.842, 6.001, 10.929], [7.022, 6.321, 13.385], [4.794, 8.301, 9.937], [4.017, 0.293, 12.849], [3.168, 10.378, 10.33], [4.358, 4.525, 14.617], [0.22, 5.67, 11.467], [1.808, 2.898, 5.814], [3.081, 8.616, 6.674], [1.427, 4.589, 16.422], [1.914, 9.062, 23.822], [7.209, 2.935, 17.932], [5.414, 9.059, 23.818], [3.915, 8.556, 18.759], [0.034, 6.786, 19.684], [1.886, 7.455, 16.56], [3.665, 2.662, 23.384], [0.116, 10.353, 18.337], [2.064, 4.313, 18.225], [7.41, 0.246, 18.066], [8.945, 8.01, 20.142], [3.667, 4.132, 21.994], [7.166, 4.13, 22.003], [3.796, 1.702, 19.659], [1.923, 6.618, 23.767], [2.014, 0.216, 20.123], [0.164, 4.134, 22.006], [7.164, 2.657, 23.389], [1.637, 7.978, 19.549], [5.434, 0.352, 20.089], [8.914, 6.618, 23.774], [3.507, 6.922, 19.74], [0.168, 1.338, 19.737], [10.065, 7.083, 14.821], [5.334, 5.941, 20.054], [2.047, 5.463, 20.082], [1.918, 3.81, 23.814], [7.168, 1.405, 21.803], [8.165, 0.458, 13.454], [3.672, 6.66, 21.808], [0.156, 1.408, 21.808], [9.155, 2.638, 19.494], [5.417, 5.249, 22.291], [0.162, 9.38, 22.009], [7.167, 6.658, 21.812], [7.22, 5.566, 18.154], [3.663, 9.38, 22.002], [8.912, 3.809, 23.822], [8.703, 4.24, 18.284], [0.071, 6.083, 16.412], [3.666, 7.911, 23.395], [2.13, 9.611, 18.286], [0.164, 7.913, 23.402], [8.914, 5.25, 22.298], [3.622, 3.061, 17.792], [5.415, 1.366, 23.754], [7.164, 7.91, 23.398], [3.663, 1.405, 21.803], [8.847, 0.193, 20.199], [7.166, 9.377, 22.004], [5.416, 6.616, 23.768], [8.792, 9.317, 18.6], [0.163, 2.662, 23.392], [5.424, 2.872, 19.74], [5.415, 10.494, 22.285], [0.166, 6.66, 21.817], [8.912, 9.061, 23.826], [1.913, 10.497, 22.291], [5.412, 3.808, 23.815], [7.226, 6.775, 19.722], [1.661, 2.657, 19.351], [3.666, 0.507, 18.077], [8.81, 5.424, 20.152], [1.912, 1.37, 23.759], [8.912, 10.497, 22.292], [7.138, 1.59, 19.548], [1.917, 5.25, 22.292], [9.068, 4.706, 16.323], [8.91, 1.367, 23.765], [8.043, 2.113, 14.462], [5.72, 4.388, 15.585], [9.518, 9.708, 14.31], [8.621, 7.856, 13.192], [0.121, 5.16, 18.441], [4.807, 9.252, 14.086], [2.229, 8.572, 13.342], [5.485, 4.266, 17.888], [6.995, 8.258, 18.448], [5.464, 9.638, 17.582], [5.015, 0.166, 15.684], [6.901, 9.342, 13.68], [2.5, 2.146, 11.727], [7.717, 4.163, 14.574], [8.84, 3.043, 11.283], [3.593, 5.92, 17.841], [0.863, 8.958, 15.0], [9.9, 7.598, 17.801], [3.551, 3.168, 14.706], [4.5, 8.018, 16.147], [8.801, 9.51, 11.654], [3.391, 1.49, 15.968]]}, "structure_after_r2SCAN": {"cell_angstrom": [10.5, 10.5, 29.0], "elements": "O Si O Si O O Si Si O Si O Si O O O O Si O O O O Si Si O O O Si O O O O O Si O O O O Si O O O O Si O O Si Si Si O O O Si O O Si O O O O O O Si Si O O O O O Si Si Si Si O O O O O Hf O Hf O Hf O O O O Hf O O O Hf O O O Hf Hf O O O O O Hf O O O Hf O O O O O Hf Hf Hf Hf Hf Hf O O Hf O O O O Hf Hf O Hf O O Hf O Hf O O O O Hf Hf Hf O O O O O Dy O Dy O Dy O Y O O O Y Dy O Y O O O O Y", "tags": "11000111100000111010100001100110101010001001010000001100100111111111110012121112111122121221121111122122122212211212212221221212222211112212121111111111111111111111", "positions_angstrom": [[1.666, 10.299, 16.151], [6.363, 1.188, 10.354], [5.775, 4.204, 5.434], [0.482, 7.724, 6.078], [7.397, 4.171, 7.444], [2.857, 3.714, 9.82], [3.52, 1.0, 11.407], [1.422, 8.352, 11.868], [4.577, 4.939, 12.968], [7.151, 4.893, 5.998], [1.87, 5.605, 8.313], [2.647, 4.184, 8.324], [4.549, 8.046, 6.336], [10.038, 4.964, 7.309], [7.026, 2.53, 9.547], [9.347, 5.026, 12.162], [5.832, 7.1, 9.758], [0.224, 9.252, 5.533], [7.337, 7.783, 9.772], [6.677, 8.81, 7.448], [4.828, 1.562, 10.591], [1.114, 0.074, 5.986], [10.056, 5.0, 5.678], [2.691, 8.866, 8.239], [0.391, 0.531, 7.354], [9.662, 1.281, 12.324], [1.714, 3.443, 10.949], [0.072, 7.45, 7.653], [1.223, 1.496, 5.205], [10.263, 5.952, 9.85], [0.755, 9.79, 11.511], [8.544, 4.627, 5.174], [3.239, 8.864, 9.758], [0.797, 4.043, 5.198], [1.537, 4.892, 11.758], [3.434, 2.932, 5.489], [6.736, 10.377, 9.476], [5.918, 7.465, 6.967], [4.088, 4.281, 7.588], [10.306, 6.548, 5.196], [6.909, 3.945, 12.331], [8.363, 1.619, 7.539], [0.286, 5.98, 8.334], [0.232, 3.244, 10.396], [2.669, 10.062, 6.039], [6.031, 5.298, 12.33], [9.507, 0.617, 8.162], [7.537, 9.067, 8.794], [5.611, 6.534, 8.259], [2.092, 7.518, 6.026], [8.942, 9.605, 8.266], [4.738, 3.371, 6.392], [7.162, 1.285, 11.719], [9.73, 0.878, 9.782], [7.131, 2.637, 7.929], [1.788, 3.089, 7.451], [0.219, 7.24, 12.033], [5.706, 2.26, 7.162], [6.842, 6.506, 6.03], [3.252, 5.842, 14.987], [2.32, 7.854, 10.634], [9.861, 0.073, 11.234], [3.128, 6.875, 16.196], [5.786, 5.957, 10.863], [6.821, 6.287, 13.352], [4.749, 8.291, 9.982], [3.884, 0.353, 12.82], [3.068, 10.345, 10.33], [4.058, 4.521, 14.45], [0.125, 5.668, 11.442], [1.808, 2.898, 5.814], [3.081, 8.616, 6.674], [1.135, 4.619, 16.244], [1.578, 9.164, 23.617], [6.893, 3.016, 17.743], [5.079, 9.162, 23.613], [3.598, 8.624, 18.602], [-0.287, 6.867, 19.473], [1.6, 7.459, 16.371], [3.33, 2.764, 23.179], [-0.199, 10.427, 18.134], [1.749, 4.364, 18.039], [7.098, 0.322, 17.866], [8.628, 8.093, 19.932], [3.332, 4.234, 21.788], [6.831, 4.233, 21.797], [3.468, 1.774, 19.448], [1.588, 6.721, 23.561], [1.683, 0.292, 19.931], [-0.172, 4.237, 21.8], [6.828, 2.76, 23.184], [1.316, 8.044, 19.344], [5.109, 0.418, 19.881], [8.578, 6.72, 23.568], [3.18, 6.981, 19.537], [-0.163, 1.402, 19.533], [9.84, 7.084, 14.63], [5.014, 5.999, 19.855], [1.716, 5.538, 19.894], [1.582, 3.913, 23.609], [6.833, 1.508, 21.597], [7.963, 0.414, 13.402], [3.337, 6.762, 21.603], [-0.179, 1.511, 21.602], [8.832, 2.704, 19.305], [5.082, 5.351, 22.085], [-0.174, 9.482, 21.803], [6.832, 6.76, 21.606], [6.915, 5.644, 17.954], [3.327, 9.482, 21.796], [8.577, 3.911, 23.617], [8.393, 4.313, 18.113], [-0.223, 6.113, 16.22], [3.33, 8.013, 23.19], [1.815, 9.681, 18.102], [-0.172, 8.016, 23.196], [8.579, 5.352, 22.093], [3.307, 3.109, 17.639], [5.08, 1.468, 23.549], [6.829, 8.012, 23.193], [3.328, 1.507, 21.597], [8.517, 0.265, 19.995], [6.831, 9.48, 21.799], [5.08, 6.718, 23.562], [8.48, 9.391, 18.388], [-0.173, 2.764, 23.187], [5.106, 2.934, 19.559], [5.08, 10.596, 22.08], [-0.169, 6.763, 21.611], [8.577, 9.164, 23.621], [1.577, 10.6, 22.086], [5.076, 3.91, 23.61], [6.904, 6.854, 19.51], [1.31, 2.717, 19.151], [3.342, 0.57, 17.879], [8.485, 5.509, 19.958], [1.577, 1.472, 23.554], [8.577, 10.6, 22.087], [6.827, 1.662, 19.338], [1.582, 5.353, 22.087], [8.783, 4.728, 16.164], [8.575, 1.469, 23.56], [7.782, 1.999, 14.503], [5.361, 4.331, 15.484], [9.289, 9.646, 14.226], [8.418, 7.811, 13.04], [-0.19, 5.23, 18.262], [4.605, 9.223, 13.961], [2.212, 8.511, 13.278], [5.158, 4.338, 17.761], [6.695, 8.324, 18.233], [5.15, 9.694, 17.433], [4.762, 0.177, 15.54], [6.698, 9.296, 13.53], [2.366, 2.125, 11.659], [7.385, 4.024, 14.565], [8.75, 3.044, 11.259], [3.29, 5.964, 17.655], [0.676, 8.944, 14.797], [9.596, 7.665, 17.594], [3.195, 3.196, 14.5], [4.223, 8.035, 16.004], [8.702, 9.503, 11.56], [3.127, 1.498, 15.737]]}, "notes_on_the_results": {"known_limit": "Where our DFT code holds a lanthanide's 4f shell in the core, it uses pslibrary's PAW files with an added f projector. That projector was set by agreement with VASP, so a repeat in VASP isn't wholly independent. "}, "run_times": ["melt and quench of 2 cells with the learned potential PET-MAD, 64 runs (164 atoms): 2,441 to 5,552 s each on 4 vCPUs (AMD EPYC, Intel Xeon).", "r²SCAN relaxation in our DFT code, 128 runs (164 atoms): 108 to 2,228 s each on 16 vCPUs (AMD EPYC, Intel Xeon).", "HSE06 single point in our DFT code, 4 runs (164 atoms): 458 to 1,429 s each on 16 vCPUs (AMD EPYC, Intel Xeon)."]}